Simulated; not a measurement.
{"step": "Co(EtCp)* → Co* + (EtCp)*", "abbreviations": {"EtCp": "ethylcyclopentadienyl, C7H9"}, "face": "CoSi₂(111)", "about": "Part of a network of reactions for the thermal atomic layer deposition of CoSi2 on itself. The slab was cut from the crystal at rev-vdW-DF2's lattice (a = 5.349 Å), and is 10.7 Å thick, with its lowest 50% of atoms held and Si outermost. In rev-vdW-DF2 it had the lowest surface energy of 18 endings of 9 low-index faces that aren't polar, each in its smallest cell, at chemical potentials midway between those of the film's equilibria with its two neighbouring solids. In rev-vdW-DF2's tests of this slab with Cl, CO and an adatom, a finer k-mesh than the energies' moved an energy of adsorption by up to 0.02 eV (1.6%), a wider cell (where the site was the same) by 0.01 eV (1.2%), and more held layers by 0.09 eV (7.5%), where the percentages are of those energies' mean size.", "method": "Plane-wave PAW DFT in our DFT code. rev-vdW-DF2 made the structures and vibrations, from starts that learned potentials proposed, and r²SCAN+rVV10, optB88-vdW and RPBE are single points on those structures. optB88-vdW is close kin to rev-vdW-DF2, so their agreement shows little, and RPBE has no dispersion, so it binds large fragments too weakly. A star marks what is adsorbed. Each fragment is alone in its cell on a clean face, where a film that grows is crowded and rough. Energies are electronic, with no zero-point energy unless they say so. The slab is Co36Si72, with its lowest 54 atoms held, in a cell of 1.12 nm² by 27.5 Å, with a dipole correction. Its k-mesh is 2×2 shifted for structures and 3×3 shifted for energies, which are extrapolated from a Gaussian smearing of 0.2 eV. Each energy had a search for lower electronic states. rev-vdW-DF2's also tested for a magnet, and the other methods have spin only where it found one. Wavenumbers are with the slab held still, so by the reduced mass the stretch of a bond to one of its atoms is too low, by up to about half where that atom is much the lighter. Reactants and products are each at their lowest found, and apart, from runs that aren't among those timed here. Atoms count as bonded within 1.22 times the sum of their covalent radii plus 0.1 Å, and hollows of different stacking aren't told apart.", "search": "The learned potential PET-MAD began 32 scans, and refined the lowest. Another learned potential climbed from 32 copies of the lowest tops. DFT tried 1 of the lowest paths, and a lower one may exist. Moves between sites and conformers are taken to be faster than the step. One calculator jumped between all these structures, which is the likely cause of any warning on its trajectory's energy.", "known_errors": ["Against 15 barriers of small molecules on Ru, Rh, Ir and NiAl, derived from measurements (three are those of functionals that match molecular beams, one of them RPBE), the mean absolute error was 0.41 eV (46% of the mean size) in rev-vdW-DF2, 0.50 (55%) in r²SCAN+rVV10, 0.35 (39%) in optB88-vdW and 0.16 (18%) in RPBE. On average rev-vdW-DF2 put the 7 from the gas 0.56 eV (77%) too low, the 5 splittings on the surface 0.29 eV (31%) too low and the 3 recombinations 0.28 eV (22%) too high. In rev-vdW-DF2, 29 differences between them of over 0.2 eV (0.87 on average) were 58% off, and 86% had the right sign. So rev-vdW-DF2 missed our pass mark (0.2 eV and 25%, with differences under 50% off and 85% right in sign). RPBE met it. Trends between faces are barely tested. No measured case had a halogen, a precursor or a large ligand, or was on Mo or a silicide.", "In all 26 whole reactions that were checked against tabulated enthalpies (of metal halides, carbonyls and RuO₄), all four methods put the way from the gaseous precursor to the film too far uphill, by a mean 1.6 to 1.9 eV a molecule (47% to 57% of the mean size). Their spread doesn't show this error, and how it's shared among the steps is unknown.", "A random 162 steps were searched again on PET-MAD alone, about three times as hard and from another seed. In rev-vdW-DF2 its top was over 0.1 eV lower (about 14% of a typical barrier) in 24, and that much higher in 11. Only 10 of the lower ones were converged saddles that lead to the products, and those were at most 0.5 eV lower.", "As a test of the program alone, VASP made r²SCAN+rVV10 single points on the same structures for 1099 steps of smaller fragments without spin. Its barriers differed from our DFT code's by a mean 0.004 eV (0.6% of their mean size), and by at most 0.03."], "outcome": "In DFT a rough band between a minimum of the reactants and one of the products showed no saddle above both, so the top is the highest minimum on it.", "top_above_the_reactants_eV": {"rev-vdW-DF2": 1.52, "r²SCAN+rVV10": 1.51, "optB88-vdW": 1.39, "RPBE": 1.47, "range": "0.13 eV, 9% of their mean size (0.13 eV without RPBE)"}, "reaction_energy_eV": {"rev-vdW-DF2": 1.07, "r²SCAN+rVV10": 0.87, "optB88-vdW": 1.07, "RPBE": 1.13, "range": "0.26 eV, 25% of their mean size (0.20 eV without RPBE)", "signs": "agree"}, "rates": {"about": "By transition-state theory, at kT/h over the highest in free energy of the top and the two sides, with no tunnelling, diffusion or count of equivalent paths. Where two fragments meet, a constant is per site, and is to be multiplied by both coverages. The adsorbate's atoms vibrate harmonically on a rigid slab, with imaginary modes and those under 50 cm⁻¹ raised to that, which understates the entropy of what is loosely bound.", "°C": [200, 300, 400], "forward": {"rev-vdW-DF2_zero_point_change_to_the_top_eV": -0.05, "rev-vdW-DF2_prefactor_over_the_top_at_300_°C_per_s": "3.9e+13", "log10_rate_constant_per_s": {"rev-vdW-DF2": [-2.2, 0.7, 2.7], "r²SCAN+rVV10": [-2.0, 0.8, 2.8], "optB88-vdW": [-0.8, 1.8, 3.7], "RPBE": [-1.7, 1.1, 3.1], "range": [1.4, 1.1, 1.0], "range_without_RPBE": [1.4, 1.1, 1.0]}}, "backward": {"rev-vdW-DF2_zero_point_change_to_the_top_eV": 0.0, "rev-vdW-DF2_prefactor_over_the_top_at_300_°C_per_s": "5.1e+13", "log10_rate_constant_per_s": {"rev-vdW-DF2": [8.8, 9.7, 10.4], "r²SCAN+rVV10": [6.8, 8.1, 9.0], "optB88-vdW": [10.3, 10.9, 11.4], "RPBE": [10.0, 10.7, 11.3], "range": [3.5, 2.8, 2.4], "range_without_RPBE": [3.5, 2.8, 2.4]}}}, "in_rev-vdW-DF2": {"apart": {"Co(EtCp)*": "Co to 3 Co and 4 Si", "Co*": "Co to 3 Co and 4 Si", "(EtCp)*": "C to 1 Si; C to 1 Co and 1 Si (×2)"}, "along_the_path": {"before": {"eV_against_the_top_on_the_structures_mesh": -1.48, "parting_Co1–C16_Å": 2.09, "bonded": "Co to 3 Co and 4 Si"}, "top": {"eV_against_the_top_on_the_structures_mesh": 0.0, "parting_Co1–C16_Å": 3.78, "bonded": "Co to 3 Co and 4 Si; C to 1 Si"}, "after": {"eV_against_the_top_on_the_structures_mesh": 0.0, "parting_Co1–C16_Å": 3.78, "bonded": "Co to 3 Co and 4 Si; C to 1 Si"}}, "at_the_top": {"bonds_to_the_slab_Å": {"Co1–Si(s)": [2.19, 2.28, 2.28, 2.29], "Co1–Co(s)": [2.5, 2.52, 2.52], "C10–Si(s)": [2.03]}, "own_bonds_Å": {"C2–C6": 1.52, "C6–C9": 1.49, "C9–C10": 1.48, "C10–C12": 1.48, "C12–C14": 1.37, "C9–C16": 1.38, "C14–C16": 1.44}, "bader_charge_e": -0.75, "bader_charges_e": {"Co1": -0.27, "C2": 0.03, "C6": 0.05, "C9": -0.03, "C10": -0.5, "C12": -0.07, "C14": -0.04, "C16": -0.05}, "work_function_eV": {"clean": 5.15, "with_it": 4.59}, "d_band_centre_of_the_bonded_atoms_when_clean_eV": -1.26, "moment_of_the_cell_μB": 0.82, "largest_move_of_a_slab_atom_Å": 0.19, "wavenumbers_cm-1": "35 59 74 94 101 137 206 206 209 211 217 256 318 418 559 614 617 714 743 805 823 867 886 896 964 976 1015 1040 1053 1085 1125 1220 1231 1246 1316 1355 1365 1389 1429 1440 1450 1522 2843 2903 2930 2992 2999 3014 3108 3120 3135", "structure_Å": "Co1 0.00 0.00 0.61; C2 -0.54 -2.87 3.69; H3 0.02 -2.08 3.17; H4 -0.76 -2.53 4.71; H5 0.11 -3.75 3.75; C6 -1.83 -3.21 2.93; H7 -1.57 -3.63 1.94; H8 -2.35 -4.04 3.44; C9 -2.78 -2.08 2.76; C10 -4.10 -2.20 2.10; H11 -4.68 -3.12 2.25; C12 -4.77 -0.90 2.37; H13 -5.82 -0.71 2.16; C14 -3.86 -0.06 2.95; H15 -4.04 0.98 3.23; C16 -2.64 -0.78 3.20; H17 -1.77 -0.37 3.70; Si(s) 0.00 -0.01 -1.58; Co(s) -1.88 -1.10 -0.65; Co(s) 1.88 -1.08 -0.66; Co(s) 0.01 2.16 -0.64; Si(s) 1.94 1.12 0.18; Si(s) 0.01 -2.24 0.10; Si(s) -1.95 1.10 0.15; Si(s) -3.80 -2.22 0.09"}}, "run_times": ["a search for a fragment's poses with the learned potential PET-MAD (125 atoms): 669 s on 16 vCPUs (AMD EPYC).", "a search for a step's saddles with the learned potential PET-MAD (125 atoms): 2,860 s on 16 vCPUs (AMD EPYC).", "rev-vdW-DF2 search for a saddle and its ends in our DFT code, with the learned potential PET-MAD choosing the steps (125 atoms): 5,732 s on 16 vCPUs (AMD EPYC).", "rev-vdW-DF2 relaxation of a slab in our DFT code (108 atoms): 32 s on 16 vCPUs (AMD EPYC).", "rev-vdW-DF2 single point on a slab in our DFT code, with a search for lower electronic states, 2 runs (108 atoms): 19 to 245 s each on 16 vCPUs (AMD EPYC).", "r²SCAN+rVV10 single point on a slab in our DFT code, with a search for lower electronic states (108 atoms): 115 s on 16 vCPUs (AMD EPYC).", "optB88-vdW single point on a slab in our DFT code, with a search for lower electronic states (108 atoms): 45 s on 16 vCPUs (AMD EPYC).", "RPBE single point on a slab in our DFT code, with a search for lower electronic states (108 atoms): 34 s on 16 vCPUs (AMD EPYC).", "searches for saddles and their ends with a learned potential, and not DFT (125 atoms): 59 s on one shared H100.", "rev-vdW-DF2 single point on a slab in our DFT code, with a search for lower electronic states (125 atoms): 445 s on 32 vCPUs (Intel Xeon).", "r²SCAN+rVV10 single point on a slab in our DFT code, with a search for lower electronic states (125 atoms): 265 s on 32 vCPUs (AMD EPYC).", "optB88-vdW single point on a slab in our DFT code, with a search for lower electronic states (125 atoms): 170 s on 32 vCPUs (AMD EPYC).", "RPBE single point on a slab in our DFT code, with a search for lower electronic states (125 atoms): 311 s on 32 vCPUs (Intel Xeon).", "rev-vdW-DF2 force constants of an adsorbate by finite differences in our DFT code, 3 runs (125 atoms): 989 to 1,398 s each on 16 vCPUs (AMD EPYC, Intel Xeon)."]}